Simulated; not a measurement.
{"formula": "Cu2CdSiSe0.417S3.583", "space_group": "Pmn2_1", "property": "random alloy", "of": {"alloy": "Cu2CdSi(Se1-xSx)4", "x": 0.896}, "method": {"name": "r²SCAN on a special quasirandom cell of 96 atoms, at 0 K and without the entropy of mixing; the gap is HSE06's without spin–orbit coupling, self-consistent on one k-point, plus what a dense mesh adds in the end members, and with degenerate band edges averaged", "program": "The DFT code, and icet 4.0 for the arrangement", "known_error": "In our tests on 80 compounds of Cu or Ag, HSE06 missed the measured gap by 0.35 eV on average, and was usually too narrow; in 15 alloys, mostly of tetrahedral semiconductors, its bowing was 0.2 eV off on average."}, "notes": ["The distances are means over each shared site's 4 nearest atoms.", "Se could take 3 kinds of site, and which it prefers wasn't sought."], "structure": {"cell": {"a": 7.654, "b": 6.476, "c": 6.272}, "sites": [["Cu", "4b", 0.2513, 0.176, 0], ["Cd", "2a", 0, 0.6526, 0.0019], ["Si", "2a", 0, 0.3197, 0.5057], [{"Se": 0.104, "S": 0.896}, "2a", 0, 0.2917, 0.1627], [{"Se": 0.104, "S": 0.896}, "2a", 0, 0.6418, 0.5952], [{"Se": 0.104, "S": 0.896}, "4b", 0.2243, 0.1594, 0.6341]], "relaxed_in": "r²SCAN", "starting_structure": "one between the relaxed Cu2CdSiSe4 and Cu2CdSiS4, both begun in the structure of Cu2CdSiSe4, which is a calculated one from the Materials Project"}, "values": {"band_gap_eV": 2.26, "band_gap_with_spin_orbit_eV": 2.25, "gap_type": "direct", "valence_top_at": "Γ", "conduction_bottom_at": "Γ", "bowing_at_this_x_eV": 0.0, "end_members_gaps_in_this_structure_eV": {"Cu2CdSiSe4": 1.57, "Cu2CdSiS4": 2.34}, "mixing_energy_meV_per_atom": 2.5, "interaction_parameter_eV_per_shared_site": 0.053, "formation_energy_eV_per_atom": -0.621, "density_g_per_cm3": 4.44, "volume_Å3_per_atom": 19.43, "volume_above_vegards_law_percent": 0.0, "mean_nearest_neighbour_distances_Å": {"Cu–Se": 2.43, "Cu–S": 2.3, "Cd–Se": 2.63, "Cd–S": 2.55, "Si–Se": 2.28, "Si–S": 2.15}}, "ground_state": {"method": "r²SCAN", "program": "dft", "energy_above_hull_meV_per_atom": 6}, "notes_on_the_results": {"notes": ["Among measured and predicted phases the hull is of Cu2CdSiS4 (Pmn2_1), Cu5Si2S7 (C2), CdSe (P6_3mc), SiS2 (Ibam) and Cu4Si (P2_13), and lies 4 meV per atom below the end members in this structure, from which the mixing energy is taken.", "The structure is the supercell's average, in Cu2CdSiSe4's symmetry, and the atoms lie up to 0.18 Å from its sites. A learned potential took the relaxation's first steps, and DFT finished it.", "The formation energy is relative to fcc Cu, hcp Cd, diamond Si, orthorhombic S₈ and trigonal Se.", "The Cu₅Si₂S₇ on the hull lies 8 meV per atom below a measured form, which is in space group Cc (COD 2107232)."]}, "run_times": {"this_property": ["r²SCAN single point, 3 runs (16 atoms): from 34 s (120 k-points) to 53 s (128 k-points) on 4 vCPUs (AMD EPYC), summing to 2.1 min.", "r²SCAN relaxation (16 atoms, 54 k-points, 5 steps): 16 s on 16 vCPUs (AMD EPYC).", "r²SCAN single point with band energies (16 atoms, 72 k-points, bands at 93 k-points): 30 s on 16 vCPUs (AMD EPYC).", "r²SCAN single point with band energies (16 atoms, 72 k-points, bands at 4 k-points): 37 s on 4 vCPUs (AMD EPYC).", "The learned potential PET-MAD, first guess at the structure, which DFT may not use (16 atoms): 21 s on 4 vCPUs (Intel Xeon).", "r²SCAN single point, 4 runs (16 atoms): from 32 s (36 k-points, spin-polarised) to 38 s (48 k-points) on 4 vCPUs, summing to 2.3 min.", "r²SCAN relaxation (16 atoms, 36 k-points, 5 steps): 26 s on 4 vCPUs (Intel Xeon).", "r²SCAN relaxation (96 atoms, 2×2×2 k-mesh, 4 steps): 3.0 min on 16 vCPUs (Intel Xeon).", "r²SCAN single point with band energies, 2 runs: 20 s (16 atoms, 36 k-points, bands at 72 k-points) and 23 s (96 atoms, 1 k-point, bands at 2 k-points) on 16 vCPUs (Intel Xeon).", "r²SCAN single point with band energies, 3 runs (16 atoms): from 13 s to 19 s (both of those: 6 k-points, bands at 2 k-points) on 4 vCPUs (Intel Xeon), summing to 51 s.", "The learned potential PET-MAD, relaxations of the shaken end members, with the choice of their supercell (96 atoms): 57 s on 4 vCPUs (AMD EPYC).", "HSE06 single point with band energies, 4 runs (16 atoms, bands at 2 k-points): from 24 s (6 k-points) to 87 s (54 k-points) on 16 vCPUs (Intel Xeon), summing to 3.5 min.", "icet and the learned potential PET-MAD, search for a special quasirandom structure, and its relaxation to start DFT from (96 atoms): 57 s on 4 vCPUs (Intel Xeon).", "r²SCAN+SOC single point with band energies, 2 runs (16 atoms, 6 k-points, bands at 2 k-points): 42 to 61 s each on 4 vCPUs (Intel Xeon).", "HSE06 single point with unfolded bands (96 atoms, 1 k-point, bands at 2 k-points): 40 min on 16 vCPUs (Intel Xeon).", "Together these used 14 vCPU-hours.", "Its runs, timed or not, include those on its pure end members."]}}